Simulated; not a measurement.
{"formula": "DyIr3B2", "space_group": "P6/mmm", "property": "relaxed structure and formation energy", "method": {"name": "r²SCAN", "program": "our DFT code", "known_error": "On compounds of trivalent lanthanides with 4f in the core in our tests, it missed measured volumes by 1.5% and five formation enthalpies by 0.1 eV per atom on average. Its competing phases and elements may have used one too. Put on one zero, their energies agreed within 0.13 meV per atom in nine of ten, but about one magnetic run in fifty ended in another state."}, "notes": ["A learned potential took the relaxation's first steps, and DFT finished it. No distortion of lower symmetry was looked for, except any that an order of spins or orbitals brings, so the crystal may be unstable against one.", "The values with spin–orbit coupling rest on a further run, with no atom moved. All the others leave it out. In our tests on six compounds, our DFT code and VASP differed by 0.01 eV per atom on average in the coupling's effect on the formation energy. The coupling's change in the states at the Fermi level is from a coarse mesh of k-points, which in our tests left it up to 0.06 per eV per atom off.", "The hull is built from a list of measured and predicted phases of these elements, in the same method. Most of those were relaxed by a learned potential and then loosely by DFT, which in a few left the potential's cell as it was.", "The states at the Fermi level are averaged over about 0.1 eV.", "The formation energy is relative to hcp Dy (taken without spin, though weak 5d moments would lower it by about 20 meV per atom), fcc Ir and α-rhombohedral B.", "Our list of phases has no other structure of this formula, so none was compared.", "Dy is calculated as trivalent, with its 4f electrons held in the core, so their moment and levels are left out. Its PAW file is pslibrary's, regenerated with an added f projector that was set by agreement with VASP.", "Holding 4f in the core leaves false steps in formation energy from one lanthanide to the next. The energy above the hull mostly cancels these steps. A frozen 4f shell overstates the lanthanides' contraction. In our r²SCAN tests against measured cells, insulators' volumes were typically 2% too large with Pr or Nd and 1 to 2% too small with Dy to Tm, against 0.5% too large with Y, La or Lu.", "Its values with spin–orbit coupling are our DFT code's without it, plus the changes that VASP finds in r²SCAN, since our DFT code can't add it with our PAW files that hold 4f electrons in the core."], "values": {"formation_energy_eV_per_atom": -0.772, "energy_above_hull_meV_per_atom": 5, "band_gap_eV": 0.0, "states_at_fermi_level_per_eV_per_atom": 0.28, "unenhanced_sommerfeld_coefficient_mJ_per_K2_per_mol_of_atoms": 0.66, "density_g_per_cm3": 15.8, "volume_Å3_per_atom": 13.32, "magnetic_order_without_4f_moments": "none", "formation_energy_with_spin_orbit_eV_per_atom": -0.751, "band_gap_with_spin_orbit_eV": 0.0, "states_at_fermi_level_with_spin_orbit_per_eV_per_atom": 0.31, "dimensions_of_bonding": 3, "is_polar": false, "nearest_neighbours_Å": {"Ir–B": 2.21, "Dy–Dy": 3.12}, "neighbours": {"Dy": "2 Dy at 3.12 Å, 12 Ir at 3.14 Å and 6 B at 3.14 Å", "Ir": "4 B at 2.21 Å, 6 Ir (4 at 2.72 and 2 at 3.12 Å) and 4 Dy at 3.14 Å", "B": "6 Ir at 2.21 Å and 3 Dy at 3.14 Å"}, "lowest_mixture_of_other_formulas": [{"formula": "Dy2Ir5B4", "space_group": "Fmmm", "share_of_atoms": 0.458, "formation_energy_eV_per_atom": -0.839, "structure_is_from": "OQMD"}, {"formula": "Dy2Ir9B6", "space_group": "P6/mmm", "share_of_atoms": 0.354, "formation_energy_eV_per_atom": -0.665, "structure_is_from": "Alexandria"}, {"formula": "Dy2Ir5B2", "space_group": "R-3m", "share_of_atoms": 0.188, "formation_energy_eV_per_atom": -0.84, "structure_is_by_analogy": true}], "energy_above_that_mixture_meV_per_atom": 5}, "structure": {"cell": {"a": 5.44, "c": 3.119}, "sites": [["Dy", "1a", 0, 0, 0], ["Ir", "3g", 0.5, 0, 0.5], ["B", "2c", "1/3", "2/3", 0]], "relaxed_in": "r²SCAN", "before_relaxation": {"source": "a calculated one from the Materials Project", "space_group": "P6/mmm", "cell": {"a": 5.431, "c": 3.15}, "sites": [["Dy", "1a", 0, 0, 0], ["Ir", "3g", 0.5, 0, 0.5], ["B", "2c", "1/3", "2/3", 0]]}}, "notes_on_the_results": {"notes": ["The relaxed crystal is itself among the listed phases, one from the Materials Project, and the Materials Project or the COD lists a sample in its space group.", "No lower state came from starting with parallel spins.", "Its electrons could fill whole bands, but these overlap the next by at least 1.32 eV."]}, "run_times": {"relaxation_and_ground_state": ["Our DFT code, r²SCAN single point, 5 runs (6 atoms): from 6 s (539 k-points, light settings) to 10 s (1,296 k-points) on 4 vCPUs (AMD EPYC), summing to 42 s.", "Our DFT code, r²SCAN relaxation, 2 runs (6 atoms): 10 s (588 k-points, 5 steps) and 14 s (1,296 k-points, 4 steps) on 4 vCPUs (AMD EPYC).", "Our DFT code, r²SCAN single point with band energies (6 atoms, 637 k-points, bands at 223 k-points): 10 s on 4 vCPUs (AMD EPYC)."]}}